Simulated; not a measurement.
{"formula": "Ca2SnSe3", "space_group": "Immm", "property": "band gap under pressure", "method": {"name": "r²SCAN+rVV10, from cells of slightly less and more volume with the shape and atoms relaxed, at 0 K", "program": "dft", "known_error": "In our tests of r²SCAN on nine mostly stiff crystals without moments, the gap's dE/d ln V was on average 1.0 eV from the measured one and its dE/dP 7 meV per GPa, though a soft crystal's error per GPa can be many times that."}, "notes": ["The slopes leave out spin–orbit coupling, which can change them.", "The remaining notes are on the crystal's structure and ground state.", "The gap in r²SCAN+rVV10 is typically 20 to 30% too narrow, by our tests."], "structure": {"cell": {"a": 4.2, "b": 5.942, "c": 12.692}, "sites": [["Ca", "4i", 0, 0, 0.3346], ["Sn", "2a", 0, 0, 0], ["Se", "2d", 0.5, 0, 0.5], ["Se", "4j", 0.5, 0, 0.1707]], "relaxed_in": "r²SCAN+rVV10", "starting_structure": "a calculated one from the Alexandria database"}, "values": {"gap_slope_with_pressure_meV_per_GPa": -36.8, "gap_slope_with_log_volume_eV": 2.0, "least_direct_gap_slope_with_log_volume_eV": 2.02, "hydrostatic_bulk_modulus_GPa": 54.2}, "ground_state": {"method": "r²SCAN+rVV10", "program": "dft", "energy_above_hull_meV_per_atom": 39, "band_gap_eV": 1.44, "band_gap_with_spin_orbit_eV": 1.39, "magnetic_order": "none"}, "notes_on_the_results": {"notes": ["With 2% less and more volume (steps of 0.02 in ln V), and the shape and atoms relaxed, the pressure changes by +1.13 and −1.04 GPa, which is a bulk modulus of 54.2 GPa. Each 1% of volume changes a by 0.35%, b by 0.33% and c by 0.32%.", "The r²SCAN+rVV10 gap changes by −43 meV when squeezed and by +37 meV when stretched, so dE/d ln V is 2.00 eV and dE/dP is −36.8 meV per GPa.", "The least direct gap changes by −42 meV when squeezed and by +38 meV when stretched, so its dE/d ln V is 2.02 eV and its dE/dP is −37.3 meV per GPa."]}, "run_times": {"this_property": ["r²SCAN+rVV10 relaxation in a fixed cell, 6 runs (6 atoms, 243 k-points): from 5 s (1 step) to 8 s (2 steps) on 16 vCPUs (AMD EPYC), summing to 40 s.", "r²SCAN+rVV10 single point with band energies, 3 runs (6 atoms, bands at 60 k-points): from 10 s (64 k-points) to 14 s (60 k-points) on 4 vCPUs (AMD EPYC), summing to 37 s.", "Together these used 13 vCPU-minutes."]}}